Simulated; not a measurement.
{"formula": "MoIr2Si3", "space_group": "Pmc2_1", "property": "band gap", "method": {"name": "HSE06, without phonons or spin–orbit coupling", "program": "dft", "known_error": "In our tests HSE06 closed several narrow gaps, of up to 0.3 eV, and an optical one of 0.75 eV. A zero can also be false where the real crystal has a lower symmetry."}, "structure": {"cell": {"a": 3.433, "b": 9.272, "c": 5.45}, "sites": [["Mo", "2a", 0, 0.1028, 0], ["Ir", "2a", 0, 0.2159, 0.4951], ["Ir", "2b", 0.5, 0.4757, 0.4967], ["Si", "2a", 0, 0.3787, 0.8286], ["Si", "2b", 0.5, 0.0689, 0.6634], ["Si", "2b", 0.5, 0.284, 0.1797]], "relaxed_in": "r²SCAN", "starting_structure": "a calculated one from the Alexandria database"}, "values": {"band_gap_eV": 0.0, "band_gap_with_spin_orbit_eV": null}, "ground_state": {"method": "r²SCAN", "program": "dft", "energy_above_hull_meV_per_atom": 105, "band_gap_eV": 0.0, "band_gap_with_spin_orbit_eV": 0.0, "magnetic_order": "none"}, "notes_on_the_results": {"notes": ["HSE06 with spin–orbit coupling wasn't run, since so plain a metal would have no gap with it either."]}, "run_times": {"this_property": ["HSE06 single point with band energies (12 atoms, 108 k-points, bands at 15 k-points): 34 s on 16 vCPUs (AMD EPYC)."]}}